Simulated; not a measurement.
{"formula": "FeIr3", "space_group": "Imm2", "property": "altermagnetism and spin splitting", "method": {"name": "r²SCAN", "program": "dft", "known_error": "Its classing of a given order agreed with a second analysis for all 137 antiferromagnets in our tests, so it is as sure as the calculated order and structure."}, "notes": ["The values leave out spin–orbit coupling.", "The remaining notes are on the crystal's structure and ground state.", "r²SCAN puts the magnetic metals Cr, Fe and Co too low in energy beside many of their compounds, so one that has been made can seem unstable, most of all where that element is among its competing phases.", "A non-collinear magnetic order, of which none was calculated, may be lower.", "r²SCAN can give a metal moments that are too large, or that the real one lacks, and can choose the wrong order."], "structure": {"cell": {"a": 2.718, "b": 8.65, "c": 4.703}, "sites": [["Fe", "2a", 0, 0, 0], ["Ir", "2b", 0, 0.5, 0.0025], ["Ir", "4d", 0, 0.2494, 0.6763]], "relaxed_in": "r²SCAN", "starting_structure": "a calculated one from the Alexandria database"}, "values": {"is_altermagnet": false, "largest_spin_moment_within_a_sphere_μB": 3.27}, "ground_state": {"method": "r²SCAN", "program": "dft", "energy_above_hull_meV_per_atom": 1, "magnetic_order": "antiferromagnetic"}, "notes_on_the_results": {"notes": ["In the calculated order, spins are parallel out to 4.70 Å, and opposed in all of the Fe–Fe pairs at 5.11 Å and in none at 5.43 Å. The real crystal's pattern can be another.", "It isn't an altermagnet, since a translation takes one spin's atoms to the other's, which makes the two spins' bands the same at every k-point. None of the orders that were searched is one."]}}